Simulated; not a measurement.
{"formula": "KNaY2Cl8", "space_group": "P2/m", "property": "relaxed structure and formation energy", "method": {"name": "r²SCAN+rVV10", "program": "dft"}, "notes": ["The hull is built from a list of measured and predicted phases of these elements, in the same method. Most of those were relaxed by a learned potential and then loosely by DFT, which in a few left the potential's cell as it was.", "In our tests the cohesive energies of 22 transition metals missed by 0.4 eV per atom on average, and a compound carries its elements' errors in proportion.", "A label such as Cl1 counts that element's sites, in the structure's order.", "The formation energy is relative to bcc K, bcc Na, hcp Y (ferromagnetic in r²SCAN+rVV10, unlike the real metal; the moments lower that metal by about 40 meV per Y atom) and Cl₂ molecules.", "Our list of phases has no other structure of this formula, so none was compared.", "The gap of a halide in r²SCAN+rVV10 is typically 25 to 35% too narrow, by our tests."], "structure": {"cell": {"a": 6.299, "b": 8.189, "c": 6.678, "beta": 92.55}, "sites": [["K", "1a", 0, 0, 0], ["Na", "1b", 0, 0.5, 0], ["Y", "2l", 0.5, 0.255, 0.5], ["Cl", "2m", 0.2733, 0, 0.6309], ["Cl", "2n", 0.2675, 0.5, 0.6461], ["Cl", "4o", 0.2638, 0.2694, 0.1752]], "relaxed_in": "r²SCAN+rVV10", "before_relaxation": {"source": "a calculated one from the Alexandria database", "space_group": "P2/m", "cell": {"a": 6.732, "b": 8.31, "c": 6.844, "beta": 94.18}, "sites": [["K", "1a", 0, 0, 0], ["Na", "1b", 0, 0.5, 0], ["Y", "2l", 0.5, 0.2542, 0.5], ["Cl", "2m", 0.3142, 0, 0.6595], ["Cl", "2n", 0.3085, 0.5, 0.6683], ["Cl", "4o", 0.2316, 0.2687, 0.2084]]}}, "values": {"formation_energy_eV_per_atom": -2.516, "energy_above_hull_meV_per_atom": 53, "cohesive_energy_eV_per_atom": 4.29, "band_gap_eV": 4.65, "gap_is_direct": false, "least_direct_gap_eV": 4.67, "density_g_per_cm3": 2.53, "volume_Å3_per_atom": 28.68, "magnetic_order": "none", "dimensions_of_bonding": 3, "is_polar": false, "nearest_neighbours_Å": {"Y–Cl": 2.58, "Na–Cl": 2.74, "K–Cl": 2.97}, "neighbours": {"K": "6 Cl (4 at 2.97 and 2 at 3.07 Å) [KCl₆ octahedron, angles 84 to 96°]", "Na": "6 Cl (4 at 2.74 and 2 at 2.96 Å) [NaCl₆ octahedron]", "Y": "6 Cl (2 at 2.58, 2 at 2.69 and 2 at 2.70 Å) [YCl₆ octahedron, angles 79 to 99°]", "Cl1": "2 Y at 2.70 Å (101° apart) and 1 K at 3.07 Å", "Cl2": "2 Y at 2.69 Å (96° apart) and 1 Na at 2.96 Å", "Cl3": "1 Y at 2.58 Å, 1 Na at 2.74 Å and 1 K at 2.97 Å"}, "lowest_mixture_of_other_formulas": [{"formula": "NaYCl4", "space_group": "P-1", "share_of_atoms": 0.5, "formation_energy_eV_per_atom": -2.521, "structure_is_from": "the Materials Project"}, {"formula": "KY2Cl7", "space_group": "P2_1/c", "share_of_atoms": 0.278, "formation_energy_eV_per_atom": -2.654, "structure_is_from": "the Materials Project"}, {"formula": "K2YCl5", "space_group": "Pnma", "share_of_atoms": 0.222, "formation_energy_eV_per_atom": -2.572, "structure_is_from": "the Materials Project"}], "energy_above_that_mixture_meV_per_atom": 53}, "notes_on_the_results": {"notes": ["DFT reaches this structure both by itself and after a learned potential has taken the relaxation's first steps. No distortion of lower symmetry was looked for, except any that an order of spins or orbitals brings, so the crystal may be unstable against one.", "Through its 6 Cl, Na shares corners with 8 Y. Through its 6 Cl, Y shares edges with 2 Y, and corners with 4 Na. That count leaves out K.", "No moments survive from a start with parallel spins.", "The band gap is indirect, from the zone-boundary point k = (0.5, 0, 0) to Γ. The least direct gap lies at a point near k = (0.05, 0, 0.18). Here k is in the reciprocal axes of the conventional cell."], "on_the_method": {"known_error": "On compounds with a large volume per atom in our tests, it missed measured formation enthalpies by 0.06 eV per atom and volumes by 1.7% on average. Its competing phases and elements may have used any of our builds. Put on one zero, their energies agreed within 0.13 meV per atom in nine of ten, but about one magnetic run in fifty ended in another state."}}, "run_times": {"relaxation_and_ground_state": ["The learned potential PET-MAD, first guess at the structure, which DFT may not use (12 atoms): 9 s on 4 vCPUs (AMD EPYC).", "r²SCAN+rVV10 single point, 2 runs (12 atoms, 36 k-points, spin-polarised): 23 s each on 4 vCPUs (Intel Xeon).", "r²SCAN+rVV10 single point (12 atoms, 108 k-points): 10 s on 16 vCPUs (Intel Xeon).", "r²SCAN+rVV10 relaxation, 2 runs (12 atoms): 6 s (3×3×3 k-mesh, 2 steps) and 11 s (36 k-points, 6 steps) on 16 vCPUs (Intel Xeon).", "r²SCAN+rVV10 relaxation (12 atoms, 16 k-points, 6 steps): 21 s on 4 vCPUs (Intel Xeon).", "r²SCAN+rVV10 single point with band energies (12 atoms, 36 k-points, bands at 74 k-points): 9 s on 16 vCPUs (Intel Xeon).", "r²SCAN+rVV10 single point with band energies (12 atoms, 36 k-points, bands at 21 k-points): 24 s on 4 vCPUs (Intel Xeon).", "Together these used 16 vCPU-minutes."]}}